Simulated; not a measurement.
{"material": "Cu(111) on Pb-ended PbTiO₃(100) (tetragonal perovskite structure)", "family": "metal films on oxides and halides", "design": {"metal": "Cu(111)", "substrate": "PbTiO3(100):Pb"}, "interface": "Cu(111) on Pb-ended PbTiO₃(100) (tetragonal perovskite structure)", "metal_structure": "fcc", "model": "A clean film on a clean face, at 0 K. It is strained to a common cell with at least six of its atoms to a layer, and never to a smaller one or a multiple of that, even where the two lattices match, so it usually meets the face at many different sites. The work of adhesion is the work to part them, or twice the metal's surface energy if that is less. The contact angle follows from it by the Young–Dupré equation.", "method": "r²SCAN+rVV10 with PAW at 450 eV, in the DFT code. The learned potential PET-MAD searched for the face's reconstruction and the film's placing, and DFT relaxed the lowest that it found, with the ceramic's lower half held and the film's outer layers rigid. There is no dipole correction. Each material's crystal and surface energy, and an insulator's band edges, were calculated once beforehand, and aren't among this design's timed runs.", "check_against_measurements": {"summary": "The work of adhesion was compared with published wetting, mostly read at second hand (Harding 1970, Ogino 1973, Li 1992, Gladkikh 2015, and others). Nearly all is of liquid drops, whose works were divided by 0.78, the median ratio of the liquids' measured tensions to the calculated surface energies. On 46 pairs, changes were 0.73 J/m² off, against 0.84 for predicting none, but changes of substrate alone were no better than predicting none, and Fe, Co and Ni on silica came out about 1 J/m² too low. So the least change is supported only for a change of metal. A single contact angle, fitted to all pairs, does better, at 0.60. Pairs that reacted in the laboratory were left out, though some are allowed here, such as Ti on MgO. The angle was not scored, and the height and the barrier are unchecked. Three pairs that were found later, on Y₂O₃ and BaTiO₃, were missed by 0.4 to 0.6 J/m², and leave those figures nearly as they are. Only 16 of the listed crystals were compared, so the rest are unchecked, as are films of Sb, Bi and compounds.", "properties": {"work of adhesion": {"bar": "missed, with an error in a change of 0.73 J/m² where at most 0.45 was allowed, and 73% of signs right where 80% were needed", "least_change_taken_as_resolved": "0.8 J/m²"}}, "failed": {"a work of adhesion's change between two substrates": "an error in a change of 0.68 J/m², against a bar of 0.45 and 0.60 for predicting no change"}}, "warnings": ["This face's ending names its highest atoms, or an ionic crystal's highest cation, which needn't make up its whole outer plane.", "There is no Hubbard U, and no spin unless the metal is a magnet, so electrons that pass to the oxide's cations are poorly described.", "There is no spin–orbit coupling, which weakens the bonds of metallic bismuth, and lowers the conduction edge of a compound of lead or bismuth."], "work_of_adhesion_J_per_m2": 0.82, "work_to_part_J_per_m2": 0.82, "work_to_part_before_sides_relax_J_per_m2": 1.11, "work_to_part_by_PET_MAD_J_per_m2": 0.5, "given_back_as_sides_relax_J_per_m2": {"film": 0.2, "ceramic": 0.09}, "contact_angle_degrees": 124, "metal_surface_energy_J_per_m2": 1.85, "ceramic_surface_energy_mean_of_both_faces_J_per_m2": 1.07, "first_layer_above_highest_ceramic_atom_angstrom": 2.4, "first_layer_to_nearest_ceramic_atom": {"Cu–Ti": {"least_angstrom": 4.06, "mean_angstrom": 4.64, "film_atoms": 6, "film_atoms_near_the_least": 2, "near_means_within_angstrom": 0.35}, "Cu–O": {"least_angstrom": 2.19, "mean_angstrom": 2.97, "film_atoms": 6, "film_atoms_near_the_least": 2, "near_means_within_angstrom": 0.35}, "Cu–Pb": {"least_angstrom": 2.69, "mean_angstrom": 2.99, "film_atoms": 6, "film_atoms_near_the_least": 3, "near_means_within_angstrom": 0.35}}, "in_the_top_angstrom_of_a_cell_of_the_bare_face": "1 Pb and 1 O", "area_angstrom2": 32.7, "film_principal_strains": [0.0258, -0.0335], "angle_as_laid_between_film_shortest_in_plane_bond_and_face_shortest_repeat_degrees": 0.0, "k_mesh": [6, 3, 1], "electron_barrier_with_HSE06_edges_eV": 1.22, "ceramic_HSE06_gap_on_its_mesh_eV": 2.93, "barrier_range_over_the_middle_atoms_eV": 0.14, "barrier_definition": "The bulk's HSE06 conduction edge, lined up on the electrostatic potential at the slab's middle atoms, less the slab's r²SCAN+rVV10 Fermi level. The range is the span of those atoms' line-ups. That span is between single sites of a thin, relaxed slab, and isn't the mean's error. In 173 test designs the innermost atoms alone moved the mean by at most about 0.25 eV.", "bulk_HSE06_and_r2SCAN_edges_seconds_on_16_CPUs": 9, "crystals": ["PbTiO₃ is indexed in P4mm, with a = 3.874 Å, c = 4.215 Å, as DFT relaxed it. It started from the Crystallography Open Database's entry 2107521, which PET-MAD relaxed first."], "structure_relaxed_by_PET_MAD": {"cell_angstrom": [[0.0, 4.215, 0.0], [-7.749, 0.0, 0.0], [0.0, 0.0, 29.39]], "elements": ["Ti", "Ti", "O", "O", "O", "O", "Pb", "Pb", "O", "O", "Ti", "Ti", "O", "O", "O", "O", "Pb", "Pb", "O", "O", "Ti", "Ti", "O", "O", "O", "O", "Pb", "Pb", "O", "O", "Cu", "Cu", "Cu", "Cu", "Cu", "Cu", "Cu", "Cu", "Cu", "Cu", "Cu", "Cu", "Cu", "Cu", "Cu", "Cu", "Cu", "Cu", "Cu", "Cu", "Cu", "Cu", "Cu", "Cu"], "positions_angstrom": [[-1.937, 1.942, 5.698], [-5.812, 1.942, 5.698], [-1.938, 3.693, 5.649], [-5.812, 3.693, 5.649], [-3.875, 1.622, 5.5], [-0.0, 1.622, 5.5], [-3.874, 4.158, 7.38], [0.0, 4.158, 7.38], [-1.938, 1.634, 7.504], [-5.812, 1.634, 7.504], [-1.937, 1.966, 9.474], [-5.812, 1.966, 9.474], [-1.937, 3.73, 9.474], [-5.812, 3.73, 9.474], [-3.874, 1.606, 9.474], [0.0, 1.606, 9.474], [-3.879, 0.035, 11.348], [0.001, 0.032, 11.352], [-1.924, 1.602, 11.398], [-5.83, 1.599, 11.396], [-1.944, 1.961, 13.388], [-5.813, 1.962, 13.394], [-1.942, 3.737, 13.393], [-5.813, 3.737, 13.389], [-3.878, 1.605, 13.313], [-7.752, 1.61, 13.394], [-3.878, -0.026, 15.129], [-0.012, 0.09, 15.236], [-2.012, 1.578, 15.284], [-5.749, 1.583, 15.283], [-1.325, 8.104, 17.84], [-0.026, 6.021, 17.795], [-3.901, 8.048, 17.816], [-2.539, 5.989, 17.361], [-6.477, 8.103, 17.843], [-5.258, 5.987, 17.358], [-1.37, 5.51, 19.755], [-0.032, 7.601, 19.838], [-3.907, 5.548, 19.564], [-2.622, 7.605, 19.829], [-6.441, 5.512, 19.758], [-5.185, 7.607, 19.83], [-1.326, 6.99, 21.834], [-0.035, 4.883, 21.834], [-3.909, 6.99, 21.834], [-2.618, 4.883, 21.834], [-6.492, 6.99, 21.834], [-5.2, 4.883, 21.834], [-1.326, 8.395, 23.89], [-0.035, 6.288, 23.89], [-3.909, 8.395, 23.89], [-2.618, 6.288, 23.89], [-6.492, 8.395, 23.89], [-5.2, 6.288, 23.89]]}, "structure_relaxed_by_DFT": {"cell_angstrom": [[0.0, 4.215, 0.0], [-7.749, 0.0, 0.0], [0.0, 0.0, 29.39]], "elements": ["Ti", "Ti", "O", "O", "O", "O", "Pb", "Pb", "O", "O", "Ti", "Ti", "O", "O", "O", "O", "Pb", "Pb", "O", "O", "Ti", "Ti", "O", "O", "O", "O", "Pb", "Pb", "O", "O", "Cu", "Cu", "Cu", "Cu", "Cu", "Cu", "Cu", "Cu", "Cu", "Cu", "Cu", "Cu", "Cu", "Cu", "Cu", "Cu", "Cu", "Cu", "Cu", "Cu", "Cu", "Cu", "Cu", "Cu"], "positions_angstrom": [[-1.937, 1.942, 5.698], [-5.812, 1.942, 5.698], [-1.938, 3.693, 5.649], [-5.812, 3.693, 5.649], [-3.875, 1.622, 5.5], [-0.0, 1.622, 5.5], [-3.874, 4.158, 7.38], [0.0, 4.158, 7.38], [-1.938, 1.634, 7.504], [-5.812, 1.634, 7.504], [-1.937, 1.966, 9.474], [-5.812, 1.966, 9.474], [-1.937, 3.73, 9.474], [-5.812, 3.73, 9.474], [-3.874, 1.606, 9.474], [0.0, 1.606, 9.474], [-3.875, 0.034, 11.355], [-0.002, 0.034, 11.366], [-1.925, 1.615, 11.388], [-5.827, 1.616, 11.389], [-1.943, 1.982, 13.375], [-5.812, 1.982, 13.374], [-1.941, 3.763, 13.362], [-5.814, 3.762, 13.361], [-3.878, 1.633, 13.285], [-7.752, 1.637, 13.357], [-3.878, 0.021, 15.123], [-0.006, 0.128, 15.228], [-2.009, 1.604, 15.262], [-5.748, 1.605, 15.263], [-1.318, 8.123, 17.807], [-0.028, 6.035, 17.776], [-3.902, 8.082, 17.783], [-2.55, 6.012, 17.399], [-6.486, 8.122, 17.807], [-5.252, 6.011, 17.388], [-1.361, 5.489, 19.733], [-0.029, 7.586, 19.802], [-3.904, 5.51, 19.604], [-2.62, 7.576, 19.776], [-6.446, 5.489, 19.731], [-5.187, 7.576, 19.776], [-1.322, 6.986, 21.794], [-0.03, 4.879, 21.794], [-3.905, 6.986, 21.794], [-2.613, 4.879, 21.794], [-6.488, 6.986, 21.794], [-5.196, 4.879, 21.794], [-1.322, 8.392, 23.85], [-0.03, 6.284, 23.85], [-3.905, 8.392, 23.85], [-2.613, 6.284, 23.85], [-6.488, 8.392, 23.85], [-5.196, 6.284, 23.85]]}, "run_times": ["search of a film's placings with PET-MAD (54 atoms): 39 s on 16 vCPUs (AMD EPYC).", "r²SCAN+rVV10 relaxation of a slab, 5 runs (24 to 54 atoms): 30 to 129 s each on 16 vCPUs (AMD EPYC, Intel Xeon).", "r²SCAN+rVV10 levels of a slab (54 atoms): 54 s on 16 vCPUs (Intel Xeon)."]}